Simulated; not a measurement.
{"formula": "Bi4(P2Se6)3", "space_group": "P-1", "property": "point defect", "of": {"defect": "Sb on Se's site", "site": ["Se", "2i", 0.3886, 0.8322, 0.9267]}, "method": {"name": "HSE06 supercell at one k-point, with the atoms held where r²SCAN+rVV10 left them after a search in PBEsol, and corrected for its size", "program": "VASP 6.6.1, with our DFT code for the band gap and the permittivities, and pydefect 0.10.1 for the correction", "known_error": "Only two deep acceptors' levels were checked, which were 0.06 and 0.13 eV deeper than measured."}, "notes": ["The remaining notes are on the crystal's structure and ground state.", "Without spin–orbit coupling, the gap in r²SCAN+rVV10 of a compound of Pb, Bi or Po can be far wider than the real one, as it is in PbTe and Bi₂Te₃.", "With spin–orbit coupling a gap in r²SCAN+rVV10 is usually too narrow, so it needn't be nearer the real one than the gap without."], "caution": "Some of these results are doubtful; see the notes after them.", "structure": {"cell": {"a": 6.796, "b": 12.261, "c": 17.899, "alpha": 93.81, "beta": 90.43, "gamma": 91.58}, "sites": [["Bi", "2i", 0.0211, 0.1001, 0.1128], ["Bi", "2i", 0.0664, 0.4673, 0.8108], ["Bi", "2i", 0.4317, 0.9721, 0.3103], ["Bi", "2i", 0.4704, 0.6053, 0.6158], ["P", "2i", 0.0525, 0.1647, 0.7716], ["P", "2i", 0.0611, 0.4894, 0.4423], ["P", "2i", 0.0732, 0.8248, 0.113], ["P", "2i", 0.4278, 0.4131, 0.1512], ["P", "2i", 0.4308, 0.0792, 0.4872], ["P", "2i", 0.4523, 0.7468, 0.8197], ["Se", "2i", 0.1168, 0.9888, 0.7494], ["Se", "2i", 0.1203, 0.3179, 0.4193], ["Se", "2i", 0.1432, 0.6553, 0.0835], ["Se", "2i", 0.155, 0.3782, 0.0861], ["Se", "2i", 0.1593, 0.4362, 0.6271], ["Se", "2i", 0.1725, 0.7771, 0.3009], ["Se", "2i", 0.1651, 0.0294, 0.4216], ["Se", "2i", 0.1677, 0.1043, 0.9519], ["Se", "2i", 0.1986, 0.7008, 0.7463], ["Se", "2i", 0.3009, 0.1887, 0.244], ["Se", "2i", 0.3144, 0.2706, 0.779], ["Se", "2i", 0.3273, 0.9396, 0.114], ["Se", "2i", 0.3344, 0.5949, 0.446], ["Se", "2i", 0.3514, 0.8501, 0.5869], ["Se", "2i", 0.3552, 0.5102, 0.9203], ["Se", "2i", 0.3643, 0.1668, 0.5938], ["Se", "2i", 0.3753, 0.5095, 0.258], ["Se", "2i", 0.3886, 0.8322, 0.9267]], "relaxed_in": "r²SCAN+rVV10", "starting_structure": "a measured one from the Crystallography Open Database"}, "values": {"host_band_gap_eV": 2.04, "stable_charges": [3, 1, -1], "transition_levels": [{"charges": "+3/+1", "above_valence_band_eV": 0.56, "below_conduction_band_eV": 1.48}, {"charges": "+1/-1", "above_valence_band_eV": 1.08, "below_conduction_band_eV": 0.96}]}, "ground_state": {"method": "r²SCAN+rVV10", "program": "our DFT code", "energy_above_hull_meV_per_atom": 0, "magnetic_order": "none"}, "notes_on_the_results": {"notes": ["Charges from +3 to −1 were calculated, in a supercell of 112 atoms whose images lie 13.6 Å apart. There, at one mean-value k-point, away from Γ, VASP relaxed 21 defect structures with PBEsol, and then, with r²SCAN+rVV10, the best at each charge that the defect held. A relaxation stops, often at its first step in the second functional, once it is predicted to gain under 4 meV more in the first or 8 meV in the second, and that gain is counted. One that runs out of steps may have up to 50 meV left. The size correction (after Kumagai and Oba) uses a static permittivity of 22 to 40 by axis. Of three sites it is on the one that is lowest at a charge of −1, by 0.30 and 0.53 eV in PBEsol. Its other charges were started only there, and on another site its levels may differ. Of the 18 sites that Se has, only three were calculated.", "VASP then ran HSE06 on six of the defect's structures and on the perfect cell, with the atoms held. Those are the states that were stable in r²SCAN or might become so, and the hybrid hasn't tested any other charge. The valence-band top is the perfect cell's highest level, moved by r²SCAN's step from its k-point to the true top, and the gap of 2.0 eV is HSE06's by our DFT code. These values leave out spin–orbit coupling, which narrows the ground state's gap by 0.39 eV.", "As the Fermi level rises through the gap, the defect's charge goes from +3 to +1, then −1. (+3/+1) lies 0.56 eV above the valence-band top and 1.48 eV below the conduction-band bottom. It takes more than one electron at once (negative U), and there the charge +2 lies 0.28 eV higher. (+1/−1) lies 1.08 eV above the valence-band top and 0.96 eV below the conduction-band bottom. It takes more than one electron at once (negative U), and there the charge 0 lies 0.35 eV higher.", "Counting from the valence-band top, the study from r²SCAN+rVV10's energies, in the same gap, has (+3/+1) at 0.54 eV; (+1/−1) at 0.99 eV.", "At a charge of −1, it has 1 P at 2.59 Å, 1 Se at 2.60 Å and 1 Bi at 3.12 Å, where Se had 1 P at 2.17 Å and 1 Bi at 3.02 Å, and lies 0.4 Å off the site, and one Se atom has moved 1.1 Å towards the defect's site. At a charge of +1, it has 4 Se at 2.66 to 3.23 Å, 1 Bi at 3.05 Å and 1 P at 3.20 Å, where Se had 1 P at 2.17 Å and 1 Bi at 3.02 Å, and lies 1.6 Å off the site, and one Bi atom has moved 1.1 Å away from the defect's site. At a charge of +3, it has 4 Se at 2.66 to 2.99 Å, where Se had 1 P at 2.17 Å (of which 1 P is now 4.10 Å away), and lies 2.4 Å off the site, and one Se atom has moved 0.9 Å away from the defect's site.", "At a charge of +3 it has moved so far that it is really an interstitial beside a vacancy. Only the nearest neighbours are listed, so longer bonds may be left out.", "Another form of this crystal is 1 meV per atom lower, so this one may be unstable to a distortion that this supercell can't hold.", "The remaining notes are on the crystal's structure and ground state.", "The ground state's band edges weren't searched for again with spin–orbit coupling, so its gap with that may be too wide."]}, "run_times": {"this_property": ["Our DFT code, r²SCAN single point, 2 runs (56 atoms): 22 s (6 k-points) and 65 s (30 k-points) on 16 vCPUs (AMD EPYC).", "Our DFT code, r²SCAN single point with band energies, 4 runs (56 atoms): from 45 s (18 k-points, bands at 4 k-points) to 2.5 min (6 k-points, bands at 70 k-points) on 16 vCPUs (AMD EPYC), summing to 6.3 min.", "Our DFT code, HSE06 single point with band energies (56 atoms, 4 k-points, bands at 3 k-points): 31 min on 32 vCPUs (AMD EPYC).", "Our DFT code, r²SCAN DFPT Γ-point phonons, permittivity and Born charges with their ground state (56 atoms, 12 k-points, further k-points of its own for the field's response): 33 min on 16 vCPUs (AMD EPYC).", "pydefect, finite-size charge corrections, 53 runs: 2 to 6 s each on 4 vCPUs, summing to 2.9 min.", "Its runs, timed or not, include those on the perfect crystal, and the semilocal search for the defect's structures."]}}